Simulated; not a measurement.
{"formula": "YAgBi2", "space_group": "P4/nmm", "property": "optical response and colour of a metal", "method": {"name": "r²SCAN+rVV10", "program": "dft", "known_error": "In our tests on 21 metals, its reflectance near 633 nm missed the measured one by 4 percentage points in the median, but by 19 to 28 in copper, TiN and AuAl₂, and in an earlier test by 38 in VN."}, "notes": ["The spectrum is that of independent particles, without local fields or spin–orbit coupling. The free electrons' damping isn't calculated, but taken as 0.1 eV. The transitions between bands are smeared by 0.1 eV, and their lifetimes, which would smooth peaks and dips, are left out.", "A reflectance is a flat surface's at normal incidence, and the colour is that of its mirror reflection in daylight. They and ε are means over polarisations. The film is free-standing and has that mean ε, and the sunlight is AM1.5G. The sphere is far smaller than the wavelength, and a value for a range is a mean over photon energy. The dip is the lowest clear local minimum from 390 to 750 nm, and its place is only rough.", "r²SCAN+rVV10 puts the filled d bands of Ag too high, so any transitions from them begin too low, in a true metal by some tenths of an eV.", "The lowest plasmon is taken as the first energy at which ε₁ rises through zero with an ε₂ under 2, or under 5 if that zero is sharp. The strongest peak of energy loss can lie far higher. Over 8 eV ε₁ often grazes zero, so the plasmon can be many eV wide, and another zero could have counted. Its energy hasn't been tested against measurement."], "values": {"unscreened_plasma_energy_of_free_electrons_eV": 4.7, "least_unscreened_plasma_energy_over_polarisations_eV": 2.85, "polarisation_of_plasmon_and_onset": "across c", "lowest_plasmon_eV": 13.23, "interband_onset_eV": null, "reflectance_percent": {"450 nm": 54, "550 nm": 52, "633 nm": 53, "650 nm": 53}, "permittivity_at_633_nm": {"ε1": 2.0, "ε2": 22}, "dip_in_reflectance": {"wavelength_nm": 530, "reflectance_percent": 52}, "interband_ε2": {"0.5 eV": 57, "0.75 eV": 24, "1 eV": 16, "1.25 eV": 17, "1.5 eV": 20, "2 eV": 21, "3 eV": 17, "5 eV": 6.5}, "colour_CIELAB": {"L*": 78, "a*": 2, "b*": -2, "C*": 2}, "sunlight_absorbed_by_an_opaque_piece_percent": 41, "daylight_through_a_10_nm_film_percent": 22, "width_of_hyperbolic_range_eV": 0.0, "absorption_of_a_small_sphere_in_water_um2_per_um3": {"400 to 700 nm": 13, "700 to 1350 nm": 5.9}, "mean_interband_ε2_from_800_to_2500_nm": 22}, "structure": {"origin_choice": 2, "cell": {"a": 4.46, "c": 10.436}, "sites": [["Y", "2c", 0.25, 0.25, 0.2556], ["Ag", "2a", 0.75, 0.25, 0], ["Bi", "2b", 0.75, 0.25, 0.5], ["Bi", "2c", 0.25, 0.25, 0.8135]], "relaxed_in": "r²SCAN+rVV10", "starting_structure": "a calculated one, made by putting other elements into a structure from the Materials Project or the Crystallography Open Database and relaxing it with the learned potential PET-OMat"}, "ground_state": {"method": "r²SCAN+rVV10", "program": "dft", "energy_above_hull_meV_per_atom": 36, "magnetic_order": "none"}, "notes_on_the_results": {"notes": ["The free electrons' plasma energy is 4.70 eV (5.4 across c and 2.8 along c). The plasmon is given for light polarised across c, where the crystal conducts best. That polarisation's ε₁ first rises through zero at 1.76 eV, but with an ε₂ of 18 that is too damped to count as a plasmon. The lowest zero that is sharp, or has little loss, is the plasmon at 13.23 eV.", "Up to 8 eV, the mean ε₂ of the transitions between bands has a local peak of 22 at 1.7 eV. For light polarised across c, the ε₂ of the transitions between bands is already over 1 at 0.3 eV, the lowest energy that is looked at, so no onset is given. A clear window, in which it stays under 1 just above the plasmon, is looked for only where the plasmon lies under 5 eV.", "At 633 nm, depending on the polarisation, it reflects 51% across c and 58% along c, a contrast of 7 points.", "The absorption of a small sphere of it in water has no strong, clear peak between 0.5 and 5 eV, but rises to 82 μm² per μm³ by 5 eV. The sphere's plasmon needs ε₁ near −3.5 and a small ε₂.", "From 0.54 eV to 1.76 eV, ε₁ is negative for one polarisation and positive for another. But to count as hyperbolic it has to be larger in size than ε₂ in both, and no such range is 0.05 eV wide. Within that stretch it comes nearest at 1.13 eV, where ε is −16 + 17i across c and 17 + 18i along c.", "The remaining notes are on the crystal's structure and ground state.", "Spin–orbit coupling takes the ground state's density of states at the Fermi level from 0.36 to 0.28 per eV per atom."]}, "run_times": {"this_property": ["r²SCAN+rVV10 single point with independent-particle optics (8 atoms, 294 k-points, 147-point k-mesh for the optics, 130 bands, k·p interpolation between the k-points): 84 s on 4 vCPUs (AMD EPYC)."]}}